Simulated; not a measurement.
{"title": "A matched pair for the selective deposition of Ru: Ru(EtCp)₂, with hexyne as the inhibitor, on oxidised W and on SiOCH", "precursor": "Ru(EtCp)₂ [bis(ethylcyclopentadienyl)ruthenium]", "inhibitor": "hexyne [3-hexyne]", "co-reactant": "H₂ [hydrogen]", "series": ["Selective deposition: Ru(EtCp)₂ [bis(ethylcyclopentadienyl)ruthenium], after hexyne [3-hexyne], on two surfaces. The first is each member in turn, and the second is methylated amorphous SiO₂ (a model of SiOCH), with 2.8 Si–CH₃ and 1.4 OH per nm²", "Selective deposition: Ru(EtCp)₂ [bis(ethylcyclopentadienyl)ruthenium], after each inhibitor, on two surfaces. The first is amorphous WO₃ with 4.1 OH per nm² (a model of tungsten's native oxide), and the second is methylated amorphous SiO₂ (a model of SiOCH), with 2.8 Si–CH₃ and 1.4 OH per nm²"], "method": "Plane-wave PAW DFT, on periodic slabs. Learned potentials quenched any glass and proposed the poses and paths, and r²SCAN+rVV10 refined the lowest, so it gives the structures, bond lengths and charges. The other functionals' energies are single points on those structures, with hybrids only where the slab has a gap. A lower pose or path may exist, and only a few sorts of first reaction were searched. On a layer those were up to three sorts at what is left of the surface, and one attack on the inhibitor.", "known_errors": "Such calculations failed our test of whether they predict a measured selectivity. A kinetic rule, which we fixed beforehand, turned their energies into a call of growth on one surface, on the other, or with no selectivity. It was right for 22 of 50 published cases (44%), where always saying “no selectivity” is right for 25. Of the 25 selective cases it got 6 and had 3 backwards, and it called 9 of the other 25 selective. Where all the functionals agreed it was right for 19 of 38. On 24 further cases it got 11, as does that same guess. This tests the slabs, the energies and that rule together, and says nothing of any one energy's accuracy. The simpler comparisons of rates that are given here weren't tested themselves, and neither they nor the methods' agreement should be read as a forecast of whether or where a film grows. Each surface is one small, ideal patch, which is taken to stay as it is. A rate is that of the most reactive site that was found, however scarce, so a face with few such sites can seem as reactive as one with many. Steps, grain boundaries, dirt, later reactions, the precursor's decomposition in the gas and the growth of nuclei are left out, so a ratio of first steps' rates isn't a film's selectivity. This method's transition states missed our check against measurements: r²SCAN+rVV10 put 18 of 19, mostly of small molecules on silicon and metals, lower against the gas than experiments do, and was off by 0.38 eV on average (76% of their mean size, or 3.7 decades in a rate at 250 °C), and rev-vdW-DF2 by 0.30 eV (59%). A second check judged r²SCAN+rVV10's mean errors by pass marks that we fixed beforehand. Its measurements are mostly of small molecules, and its desorptions mostly of weakly bound ones, near 200 K. The 55 free-energy barriers to desorption from metals were 22% off, mostly too high, which passes, but is no better than guessing one value for all (rev-vdW-DF2 was 30% off, mostly too low, and misses). Without Au and Ag r²SCAN+rVV10's error is 32%, which would miss. The 31 on bare oxides and graphite were 18% off, which passes (rev-vdW-DF2 was 29% off, and misses). The 20 prefactors of desorption were 1.5 decades off, mostly too high, which only just passes, but is no better than guessing one value for all. The 16 free-energy barriers to a first reaction on metals were 26% off, mostly too low, which misses (rev-vdW-DF2 was 26% off, mostly too low, and misses). The 14 free-energy barriers to a layer's decomposition on metals were 51% off, mostly too high, which misses, and is no better than guessing one value for all (rev-vdW-DF2 was 50% off, and misses). The worst was four times too high, in a perfect layer that left its fragments no free site, and 3 more layers gave no value. The 10 chances that a precursor reacts at a collision were 4.2 decades off, too high in 8, which misses, and is no better than guessing one value for all (rev-vdW-DF2 was 4.0 decades off, too high in 8, and misses). About half of those references are our estimates from the dose that saturates a face, whereas the calculation is for its best site. The 12 chances that H₂ or CH₄ reacts at a collision with a metal were 1.6 decades off, too high in 12, which passes (rev-vdW-DF2 was 1.0 decades off, too high in 10, and passes). The 43 full layers' densities were 27% off, which misses. On metals the outcome was right for 42 of 43 molecules that react on heating, and 18 of 27 that leave whole, which misses. Another 5 of its slowest cases hadn't ended. No rate was checked for a precursor of Mo, Ru or Hf, on a native oxide, or for any precursor on a layer. The SiOCH slab may not be in its lowest form. ", "definitions": "Energies are electronic ones, in eV, with no zero-point term. A binding energy, a top and a reaction energy count from the surface and the molecule apart, and are negative where they lie lower. A reaction's top is its highest saddle, or what stands in for one, and its products may lie higher still. Its barrier is that top above the whole molecule's bound state, as it's given. No barrier was searched between that state and the gas or a path's start, so the desorption barrier is taken as the binding's size. A reaction's values are those of the site where its path was followed, and its product may lie lower at another. A table of the fastest reaction's rates takes each method's own fastest at each temperature. But on a layer each reaction's way in from the gas was followed too, and gives the top where it's the harder step. A layer's loss counts from the intact layer, with any co-reactant apart. It's that of one of the better-held molecules, so a weaker one may go sooner, and the last ones later. A method that has no value for it is given r²SCAN+rVV10's in the fates. Those and the uptakes are a freshly dosed layer's, before any co-reactant. A star marks what is bound to the surface, and ·H a molecule or ligand that has taken up a hydrogen.", "rates": {"about": "Rates are by transition-state theory, from each named method's energies on r²SCAN+rVV10's structures, with a value for each temperature. The spread is the range of the methods' logarithms. rev-vdW-DF2 and optB88-vdW are close kin, so their agreement shows little. Gases are ideal, with their translation, rigid rotation, symmetry number and spin. Calculated vibrations are r²SCAN+rVV10's harmonic ones, of the whole molecule and of the surface's light atoms that it engages. A small imaginary one counts as real, and any under 50 cm⁻¹ is raised to that. Estimated vibrations come from a rule of ours, which turns a gas's rigid motions into soft vibrations and is fitted to calculated ones, so their prefactors are only typical ones. On 919 calculated states, most of them outside that fit, it misses the free energy's thermal part by 12% on average (about 13-fold in a rate at 280 °C), and by far more with bulky ligands, so it's shifted to match a like calculated state where there is one. For a bulky precursor that is bonded or reacting on an insulator's layer, that shift instead comes from fits of ours to how tightly its structure is held, made on about 4,000 calculated states. With each face left out in turn, they miss those states' thermal part by 5% on average (about threefold in a rate at 250 °C). They're less sure in the most crowded states, and at a top that is no saddle. Every site is taken to cover 0.2 nm², to match the calculated one, to ignore its neighbours and to trap each molecule that strikes it while it's empty. Desorption follows from that by detailed balance. “At once” marks a constant over kT/h, about 10¹³ s⁻¹, where this theory fails and no spread is given. A reaction's rate is how fast an unreacted site is converted for good, if that were its only reaction. A product can fall back until its by-product leaves, or until a further step uses it up, which is assumed to take a second. Only the time that a site spends unreacted is counted, so a rate can exceed that step's. A layer's group that leaves as a molecule counts as lost only once it's in the gas. The rate includes the wait for a molecule, so it can't exceed the collisions, and methods that all reach that limit may still differ on the barrier. Tunnelling, other conformers and a weakly bound molecule's free gliding are left out, so the spread isn't the whole error. These are single steps on an ideal face, and not rates of growth.", "celsius": [150, 250, 350], "pressures_Pa": {"precursor": 10, "inhibitor": 100, "co-reactant": 100}}, "surfaces": {"oxidised W": {"is": "amorphous WO₃ with 4.1 OH per nm² (a model of tungsten's native oxide)", "note": "This is one patch of 1.5 nm² of one glass, whose sites differ from each other and from other patches'. All of its W is W(VI), where a real native oxide has lower oxides and the metal beneath it, which can take or give electrons.", "slab's_band_edges_from_the_vacuum_eV": {"r²SCAN+rVV10": {"highest_filled": -8.19, "lowest_empty": -5.36}, "HSE06-D3(BJ)": {"highest_filled": -8.97, "lowest_empty": -5.14}}}, "SiOCH": {"is": "methylated amorphous SiO₂ (a model of SiOCH), with 2.8 Si–CH₃ and 1.4 OH per nm²", "note": "This is one patch of 1.5 nm² of one glass, whose sites differ from each other and from other patches'. It has strained small rings, and hollows about 5 Å deep. Its methyls are all on top, where a real low-k film also has them inside, and often pores.", "slab's_band_edges_from_the_vacuum_eV": {"r²SCAN+rVV10": {"highest_filled": -7.73, "lowest_empty": -1.43}, "HSE06-D3(BJ)": {"highest_filled": -8.57, "lowest_empty": -1.24}}}}, "precursor_on_the_clean_surfaces": {"SiOCH": {"cell": "1.45 nm², 109 atoms before the gas, 1×1 k-points and 540 eV", "whole_molecule": {"shortest_distances_Å": {"its C to the face's H": 2.1}, "bader_charge_of_the_bound_molecule_e": 0.03, "binding_energy_eV": {"r²SCAN+rVV10": -0.84, "rev-vdW-DF2": -0.77, "optB88-vdW": -1.1, "HSE06-D3(BJ)": -0.97, "ωB97M-V": -0.9, "spread": "0.33 eV (39%)"}, "vibrations": "calculated", "desorption": {"log10_prefactor_per_second_at_250_C": 17.3, "log10_rate_constant_per_second": {"r²SCAN+rVV10": [8.6, 10.3, 11.4], "rev-vdW-DF2": [9.3, 10.9, 11.9], "optB88-vdW": [5.5, 7.8, 9.3], "HSE06-D3(BJ)": [7.0, 9.0, 10.3], "ωB97M-V": [7.8, 9.6, 10.8], "spread": [3.8, 3.1, 2.6]}}}, "fastest_reaction_by_r²SCAN+rVV10_at_250_C": {"equation": "O–H* + Ru(EtCp)₂ → O–Ru(EtCp)* + EtCpH", "doubts": ["Some of these results are doubtful; see the notes after them."], "sort": "exchange of its EtCp with the face's O–H", "lengths_at_its_top_Å": {"O–H, parting": 1.24, "H–C, forming": 1.35, "Ru–O, forming": 2.17}, "reaction_energy_with_the_by_product_in_the_gas_eV": {"r²SCAN+rVV10": 1.98, "rev-vdW-DF2": 1.89, "optB88-vdW": 1.57, "ωB97M-V": 2.02}, "desorption_barrier_of_the_by_product_eV": {"r²SCAN+rVV10": 1.73, "rev-vdW-DF2": 1.62, "optB88-vdW": 1.71, "HSE06-D3(BJ)": 1.57, "ωB97M-V": 1.57, "spread": "0.16 eV (9%)"}, "vibrations": "calculated", "log10_prefactor_per_second_at_250_C": 12.2, "notes_on_the_results": {"doubts": ["A stretch of its way has no located saddle, and a higher one may lie there."]}}}}, "inhibitor_on_the_clean_surfaces": {"oxidised W": {"cell": "1.46 nm², 105 atoms before the gas, 1×1 k-points and 540 eV", "doubts": ["Some of these results are doubtful; see the notes after them."], "whole_molecule": {"shortest_distances_Å": {"its C to the face's H": 2.06}, "bader_charge_of_the_bound_molecule_e": 0.1, "binding_energy_eV": {"r²SCAN+rVV10": -0.91, "rev-vdW-DF2": -0.83, "optB88-vdW": -1.04, "HSE06-D3(BJ)": -0.84, "ωB97M-V": -0.9, "spread": "0.21 eV (23%)"}, "vibrations": "calculated", "desorption": {"log10_prefactor_per_second_at_250_C": 16.9, "log10_rate_constant_per_second": {"r²SCAN+rVV10": [7.5, 9.3, 10.5], "rev-vdW-DF2": [8.4, 10.0, 11.1], "optB88-vdW": [5.9, 8.0, 9.4], "HSE06-D3(BJ)": [8.3, 10.0, 11.1], "ωB97M-V": [7.6, 9.4, 10.6], "spread": [2.5, 2.0, 1.7]}}}, "fastest_reaction_by_r²SCAN+rVV10_at_250_C": {"equation": "O–H* + hexyne → O–(hexyne·H)*", "doubts": ["Some of these results are doubtful; see the notes after them."], "sort": "addition of the face's O–H across its C≡C bond", "lengths_at_its_top_Å": {"O–H, parting": 1.81, "H–C, forming": 1.15, "C–O, forming": 2.92}, "bader_charge_of_the_gas's_atoms_at_its_end_e": 0.74, "reaction_energy_eV": {"r²SCAN+rVV10": -1.81, "rev-vdW-DF2": -1.7, "optB88-vdW": -1.86, "HSE06-D3(BJ)": -1.91, "spread": "0.21 eV (12%)"}, "vibrations": "calculated", "log10_prefactor_per_second_at_250_C": 12.2, "notes_on_the_results": {"doubts": ["Its reaction energy is that of a lower form of the product, to which no way was calculated."]}}, "other_reactions": [{"equation": "hexyne → C₆H₉* + H*, by C–H scission", "doubts": ["Some of these results are doubtful; see the notes after them."], "r²SCAN+rVV10": {"reaction_energy_eV": 0.55}, "notes_on_the_results": {"doubts": ["At 250 °C its product mostly falls back.", "The total spin changes on its way, and that crossing wasn't calculated.", "A path with a saddle 0.18 eV lower was passed over, for its poorer product or its other stages."]}}], "notes_on_the_results": {"doubts": ["D3's coefficients for W switch near these structures, by a step of about 0.13 eV for each such atom, so HSE06-D3(BJ)'s values are less sure."]}}}, "inhibitor_layers": {"oxidised W": {"form": "a layer of C₆H₁₁ from hexyne, held by C–O bonds, in place of some of the face's H (hexyne + H* → C₆H₁₁*)", "doubts": ["Some of these results are doubtful; see the notes after them."], "bonds_to_the_face": {"C–O": {"for_each_molecule": 1.0, "mean_Å": 1.37}}, "share_of_the_face_hidden_from_above": 0.85, "widest_opening_from_above_Å": 2.6, "face's_protons_left_in_the_cell": {"O–H": 2}, "energy_of_adding_the_first_eV": {"r²SCAN+rVV10": -1.87, "rev-vdW-DF2": -1.75, "optB88-vdW": -1.94, "HSE06-D3(BJ)": -1.93, "spread": "0.19 eV (10%)"}, "loss_by_heat": {"equation": "C₆H₁₁O* + H* → C₆H₁₂O", "doubts": ["The C₆H₁₂O that leaves is the enol. The ketone wasn't searched, and may leave sooner.", "Some of these results are doubtful; see the notes after them."], "reaction_energy_with_the_by_product_in_the_gas_eV": {"r²SCAN+rVV10": 2.13, "rev-vdW-DF2": 1.84, "optB88-vdW": 2.2, "HSE06-D3(BJ)": 1.71, "spread": "0.49 eV (23%)"}, "vibrations": "calculated", "log10_rate_per_molecule_per_second": {"r²SCAN+rVV10": [-8.2, -4.2, -1.5], "rev-vdW-DF2": [-6.7, -3.0, -0.5], "optB88-vdW": [-7.0, -3.2, -0.7], "HSE06-D3(BJ)": [-9.1, -4.9, -2.1], "spread": [2.4, 1.9, 1.6]}, "notes_on_the_results": {"doubts": ["D3's coefficients for W switch near these structures, by a step of about 0.13 eV for each such atom, so HSE06-D3(BJ)'s values are less sure.", "The step C₆H₁₁O* + H* → C₆H₁₂O uses up a cell's 2 remaining acidic H, so by itself it can take at most 2 of its 4 molecules, and only thins the layer.", "The layer is crowded, in that its weakest molecule gains 0.4 eV less than a lone one in r²SCAN+rVV10. Any one molecule's loss can relieve that, so a fast loss may only thin the layer."]}}, "loss_by_H₂": {"equation": "C₆H₁₁O* + H₂ → C₆H₁₂O + H*", "doubts": ["The C₆H₁₂O that leaves is the enol. The ketone wasn't searched, and may leave sooner.", "Some of these results are doubtful; see the notes after them."], "reaction_energy_with_the_by_product_in_the_gas_eV": {"r²SCAN+rVV10": 1.61, "rev-vdW-DF2": 1.51, "optB88-vdW": 1.84, "HSE06-D3(BJ)": 1.43, "spread": "0.41 eV (25%)"}, "vibrations": "calculated", "log10_rate_per_molecule_per_second": {"r²SCAN+rVV10": [-23.9, -18.6, -15.0], "rev-vdW-DF2": [-23.5, -18.3, -14.7], "optB88-vdW": [-24.2, -18.8, -15.2], "HSE06-D3(BJ)": [-23.4, -18.2, -14.7], "spread": [0.8, 0.6, 0.5]}, "notes_on_the_results": {"doubts": ["D3's coefficients for W switch near these structures, by a step of about 0.13 eV for each such atom, so HSE06-D3(BJ)'s values are less sure.", "The layer is crowded, in that its weakest molecule gains 0.4 eV less than a lone one in r²SCAN+rVV10. Any one molecule's loss can relieve that, so a fast loss may only thin the layer."]}}, "notes_on_the_results": {"doubts": ["D3's coefficients for W switch near these structures, by a step of about 0.13 eV for each such atom, so HSE06-D3(BJ)'s values are less sure."]}}, "SiOCH": {"no_layer": "No layer was built, since by r²SCAN+rVV10 the whole molecule leaves within a second even at 100 °C, and no reaction that was found would leave a lasting product within an hour at 1 kPa and up to 400 °C."}}, "precursor_on_a_layer_with_one_molecule_missing": {"oxidised W": {"cell": "1.46 nm², with 153 atoms in the slab and its layer, 1×1 k-points and a cutoff of 540 eV", "doubts": ["Some of these results are doubtful; see the notes after them."], "not_searched": ["The clean face's reaction Ru(EtCp)₂ → Ru(EtCp)* + EtCp* wasn't searched here.", "The clean face's reaction Ru(EtCp)₂ → C₁₄H₁₇Ru* + H*, by C–H scission wasn't searched here."], "whole_molecule": {"shortest_distances_Å": {"its H to an inhibitor's H": 2.24}, "height_of_its_Ru_above_the_undisturbed_layer's_highest_heavy_atom_Å": 0.4, "bader_charge_of_the_bound_molecule_e": 0.02, "binding_energy_eV": {"r²SCAN+rVV10": -0.95, "rev-vdW-DF2": -0.85, "optB88-vdW": -1.25, "HSE06-D3(BJ)": -1.03, "spread": "0.40 eV (42%)"}, "vibrations": "estimated", "desorption": {"log10_prefactor_per_second_at_250_C": 18.2, "log10_rate_constant_per_second": {"r²SCAN+rVV10": [8.3, 10.2, 11.5], "rev-vdW-DF2": [9.5, 11.2, 12.3], "optB88-vdW": [4.7, 7.3, 9.0], "HSE06-D3(BJ)": [7.3, 9.4, 10.8], "spread": [4.8, 3.9, 3.3]}}}, "notes_on_the_results": {"doubts": ["D3's coefficients for W switch near these structures, by a step of about 0.13 eV for each such atom, so HSE06-D3(BJ)'s values are less sure."]}}}}